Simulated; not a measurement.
{"series": "Wet etching of Si(OH)₂–O in the ring Si(OH)₂O(Si(OH)₂O), with 3 further water molecules", "what_changes": "the etchant", "about": "These values are gathered from the members' own records, and the series may have further members that aren't given here. A pair of members is compared in the methods that have both. The methods disagree on it if two put it in opposite orders, each by more than any stated margin, and it's otherwise too close to tell if one is within that margin. Signs are counted likewise. A percentage is null where the mean size is within the margin. Agreement between methods doesn't show that they're right.", "quantities": [{"quantity": "the free-energy barrier at 25 °C, in kJ/mol, as the largest rise from the separate reactants, their complex or an intermediate", "methods_and_checks": ["Each cluster is a free molecule, whose name gives the bond that breaks after a dash, or as atoms 1 and 2 of its SMILES, and one step's rate isn't a film's etch rate. The functionals' values are def2-TZVPD single points by PySCF 2.15.1, in SMD water unless another continuum is named, on B3LYP-D4's structures, which a learned potential proposed, and with B3LYP-D4's vibrations. Any CCSD(T) is Psi4 1.11's DLPNO, with MP2's correction to the basis limit and ωB97M-V's solvation. The separate reactants are the cluster alone, and the etchant with its waters, each at 1 mol/L but for water, which is pure. Every method's barrier is along the path whose top is the lowest found by ωB97M-V, though it may start from a minimum beside that path, and every method's highest free energy is on that same path, which needn't be the lowest by the other methods. These calculations missed their check against measurements. ωB97M-V's barriers are 13 kJ/mol (17%) off on average for molecules in water, and order 49 of 53 clearly different pairs rightly, but its differences are about as far off as the measured ones are large. Against films' etch rates it's 27 kJ/mol (30%) off for Si, Ge and their compounds, and 44 (54%) too low for metals' oxides. It orders only 24 of 35 clear pairs of films rightly, and wrongly makes nitride faster than silica in dilute HF, and Ge slower than Si in H₂O₂.", {"for": ["OH⁻", "H₃O⁺ (hydrolysis)", "water, helped by H₃PO₄"], "about": "Water's own path also runs in such a bath, so a barrier above water's doesn't mean that this etchant slows the step."}, {"for": ["H₃O⁺ (hydrolysis)"], "about": "H₃O⁺ has to stay beside the bond, and one of its own few waters attacks, so its barrier is probably higher than in a bath. "}, {"for": ["HF with H₃O⁺"], "about": "The etchant's parts start together, and the cost of bringing them together from a dilute bath is left out."}], "members": [{"member": "water", "note": "Associative.", "ωB97M-V": 16.7, "PBE0-D3(BJ)": 19.9, "r²SCAN-D4": 18.2, "LC-ωPBE-D3(BJ)": 16.4, "ωB97M-V in C-PCM": 20.5}, {"member": "OH⁻", "note": "Associative.", "ωB97M-V": 44.2, "PBE0-D3(BJ)": 40.8, "r²SCAN-D4": 35.8, "LC-ωPBE-D3(BJ)": 39.1, "CCSD(T)": 49.1, "ωB97M-V in C-PCM": 40.7}, {"member": "H₃O⁺ (hydrolysis)", "note": "Associative. Its record lists a doubt.", "PBE0-D3(BJ)": 45.3, "r²SCAN-D4": 42.6, "LC-ωPBE-D3(BJ)": 44.3, "ωB97M-V in C-PCM": 54.0}, {"member": "HF", "note": "Associative.", "ωB97M-V": 25.2, "PBE0-D3(BJ)": 25.1, "r²SCAN-D4": 18.0, "LC-ωPBE-D3(BJ)": 28.2, "CCSD(T)": 33.1, "ωB97M-V in C-PCM": 30.8}, {"member": "F⁻", "note": "Associative.", "ωB97M-V": 20.2, "PBE0-D3(BJ)": 29.5, "r²SCAN-D4": 22.6, "LC-ωPBE-D3(BJ)": 27.4, "CCSD(T)": 26.6, "ωB97M-V in C-PCM": 20.1}, {"member": "HF₂⁻", "note": "Associative.", "ωB97M-V": 21.4, "PBE0-D3(BJ)": 26.6, "r²SCAN-D4": 18.5, "LC-ωPBE-D3(BJ)": 29.3, "ωB97M-V in C-PCM": 16.9}, {"member": "HF with H₃O⁺", "note": "Associative. Its zero leaves out the coming together of HF and H₃O⁺ from a dilute bath, whose free energy is +21 kJ/mol by ωB97M-V at 1 mol/L, from three waters round each.", "ωB97M-V": 30.5, "PBE0-D3(BJ)": 33.0, "r²SCAN-D4": 28.7, "LC-ωPBE-D3(BJ)": 35.7, "ωB97M-V in C-PCM": 31.1}, {"member": "H₃PO₄", "note": "Associative. Its record lists a doubt.", "ωB97M-V": 20.4, "PBE0-D3(BJ)": 14.2, "r²SCAN-D4": 13.0, "LC-ωPBE-D3(BJ)": 19.3, "ωB97M-V in C-PCM": 26.2}, {"member": "water, helped by H₃PO₄", "note": "Associative.", "ωB97M-V": 32.9, "PBE0-D3(BJ)": 23.9, "r²SCAN-D4": 20.6, "LC-ωPBE-D3(BJ)": 31.3, "ωB97M-V in C-PCM": 35.8}]}, {"quantity": "the path's highest free energy above the separate reactants at 25 °C, in kJ/mol", "methods_and_checks": ["Each cluster is a free molecule, whose name gives the bond that breaks after a dash, or as atoms 1 and 2 of its SMILES, and one step's rate isn't a film's etch rate. The functionals' values are def2-TZVPD single points by PySCF 2.15.1, in SMD water unless another continuum is named, on B3LYP-D4's structures, which a learned potential proposed, and with B3LYP-D4's vibrations. Any CCSD(T) is Psi4 1.11's DLPNO, with MP2's correction to the basis limit and ωB97M-V's solvation. The separate reactants are the cluster alone, and the etchant with its waters, each at 1 mol/L but for water, which is pure. Every method's barrier is along the path whose top is the lowest found by ωB97M-V, though it may start from a minimum beside that path, and every method's highest free energy is on that same path, which needn't be the lowest by the other methods. These calculations missed their check against measurements. ωB97M-V's barriers are 13 kJ/mol (17%) off on average for molecules in water, and order 49 of 53 clearly different pairs rightly, but its differences are about as far off as the measured ones are large. Against films' etch rates it's 27 kJ/mol (30%) off for Si, Ge and their compounds, and 44 (54%) too low for metals' oxides. It orders only 24 of 35 clear pairs of films rightly, and wrongly makes nitride faster than silica in dilute HF, and Ge slower than Si in H₂O₂.", {"for": ["OH⁻", "H₃O⁺ (hydrolysis)", "water, helped by H₃PO₄"], "about": "Water's own path also runs in such a bath, so a barrier above water's doesn't mean that this etchant slows the step."}, {"for": ["H₃O⁺ (hydrolysis)"], "about": "H₃O⁺ has to stay beside the bond, and one of its own few waters attacks, so its barrier is probably higher than in a bath. "}, {"for": ["HF with H₃O⁺"], "about": "The etchant's parts start together, and the cost of bringing them together from a dilute bath is left out."}], "members": [{"member": "water", "ωB97M-V": 12.6, "PBE0-D3(BJ)": 10.3, "r²SCAN-D4": 7.3, "LC-ωPBE-D3(BJ)": 13.7, "ωB97M-V in C-PCM": 15.8}, {"member": "OH⁻", "ωB97M-V": 4.5, "PBE0-D3(BJ)": 2.2, "r²SCAN-D4": -7.1, "LC-ωPBE-D3(BJ)": 6.7, "CCSD(T)": 10.3, "ωB97M-V in C-PCM": -0.4}, {"member": "H₃O⁺ (hydrolysis)", "PBE0-D3(BJ)": 45.3, "r²SCAN-D4": 42.6, "LC-ωPBE-D3(BJ)": 44.3, "ωB97M-V in C-PCM": 54.0}, {"member": "HF", "ωB97M-V": 25.2, "PBE0-D3(BJ)": 25.1, "r²SCAN-D4": 18.0, "LC-ωPBE-D3(BJ)": 28.2, "CCSD(T)": 33.1, "ωB97M-V in C-PCM": 30.8}, {"member": "F⁻", "ωB97M-V": 20.2, "PBE0-D3(BJ)": 21.2, "r²SCAN-D4": 12.2, "LC-ωPBE-D3(BJ)": 27.4, "CCSD(T)": 26.6, "ωB97M-V in C-PCM": 14.6}, {"member": "HF₂⁻", "ωB97M-V": 21.4, "PBE0-D3(BJ)": 21.6, "r²SCAN-D4": 12.6, "LC-ωPBE-D3(BJ)": 29.3, "ωB97M-V in C-PCM": 15.2}, {"member": "HF with H₃O⁺", "ωB97M-V": 30.5, "PBE0-D3(BJ)": 33.0, "r²SCAN-D4": 28.7, "LC-ωPBE-D3(BJ)": 35.7, "ωB97M-V in C-PCM": 31.1}, {"member": "H₃PO₄", "ωB97M-V": 19.7, "PBE0-D3(BJ)": 14.2, "r²SCAN-D4": 13.0, "LC-ωPBE-D3(BJ)": 19.3, "ωB97M-V in C-PCM": 18.4}, {"member": "water, helped by H₃PO₄", "ωB97M-V": 32.9, "PBE0-D3(BJ)": 23.9, "r²SCAN-D4": 20.6, "LC-ωPBE-D3(BJ)": 31.3, "ωB97M-V in C-PCM": 35.8}]}, {"quantity": "the free energy of the whole reaction with the neutral reagent, between separate molecules with no explicit water at 25 °C, in kJ/mol", "methods_and_checks": ["Each cluster is a free molecule, whose name gives the bond that breaks after a dash, or as atoms 1 and 2 of its SMILES, and one step's rate isn't a film's etch rate. The functionals' values are def2-TZVPD single points by PySCF 2.15.1, in SMD water unless another continuum is named, on B3LYP-D4's structures, which a learned potential proposed, and with B3LYP-D4's vibrations. Any CCSD(T) is Psi4 1.11's DLPNO, with MP2's correction to the basis limit and ωB97M-V's solvation. The separate reactants are the cluster alone, and the etchant with its waters, each at 1 mol/L but for water, which is pure.", "Against eight measured equilibria, ωB97M-V's net reactions are 28 kJ/mol (109%) too favourable for the four in which HF replaces a borate's OH, and 6 (47%) off on average for the rest.", {"for": ["HF"], "about": "Against the NBS tables (Wagman et al., J. Phys. Chem. Ref. Data 11, Suppl. 2, 1982), ωB97M-V in SMD hydrates a lone HF 14 kJ/mol (43%) too weakly, and a water 4 kJ/mol (16%) too strongly, which by itself makes the side with HF too high."}], "members": [{"member": "water", "ωB97M-V": -75.8, "PBE0-D3(BJ)": -73.6, "r²SCAN-D4": -78.4, "LC-ωPBE-D3(BJ)": -73.1, "CCSD(T)": -76.7, "ωB97M-V in C-PCM": -78.4}, {"member": "HF", "ωB97M-V": -111.8, "PBE0-D3(BJ)": -108.5, "r²SCAN-D4": -116.9, "LC-ωPBE-D3(BJ)": -107.9, "CCSD(T)": -114.0, "ωB97M-V in C-PCM": -112.1}, {"member": "H₃PO₄", "ωB97M-V": -81.7, "PBE0-D3(BJ)": -83.4, "r²SCAN-D4": -86.0, "LC-ωPBE-D3(BJ)": -82.9, "CCSD(T)": -82.4, "ωB97M-V in C-PCM": -87.5}], "agreement": {"margin": 4.0, "all methods": {"on_each_member's_sign": {"agree": 3, "disagree": 0}, "on_each_pair's_order": {"agree": 3, "disagree": 0}}, "PBE0-D3(BJ) against ωB97M-V": {"on_each_member's_sign": {"agree": 3, "disagree": 0}, "on_each_pair's_order": {"agree": 3, "disagree": 0}, "mean_difference": 1.27, "mean_absolute_difference_as_percent_of_the_mean_size": 2.7, "mean_absolute_difference_in_changes_between_members_as_percent_of_their_mean_size": 13.9}, "r²SCAN-D4 against ωB97M-V": {"on_each_member's_sign": {"agree": 3, "disagree": 0}, "on_each_pair's_order": {"agree": 3, "disagree": 0}, "mean_difference": -4.0, "mean_absolute_difference_as_percent_of_the_mean_size": 4.5, "mean_absolute_difference_in_changes_between_members_as_percent_of_their_mean_size": 6.9}, "LC-ωPBE-D3(BJ) against ωB97M-V": {"on_each_member's_sign": {"agree": 3, "disagree": 0}, "on_each_pair's_order": {"agree": 3, "disagree": 0}, "mean_difference": 1.8, "mean_absolute_difference_as_percent_of_the_mean_size": 2.9, "mean_absolute_difference_in_changes_between_members_as_percent_of_their_mean_size": 14.2}, "CCSD(T) against ωB97M-V": {"on_each_member's_sign": {"agree": 3, "disagree": 0}, "on_each_pair's_order": {"agree": 3, "disagree": 0}, "mean_difference": -1.27, "mean_absolute_difference_as_percent_of_the_mean_size": 1.4, "mean_absolute_difference_in_changes_between_members_as_percent_of_their_mean_size": 4.2}, "ωB97M-V in C-PCM against ωB97M-V": {"on_each_member's_sign": {"agree": 3, "disagree": 0}, "on_each_pair's_order": {"agree": 3, "disagree": 0}, "mean_difference": -2.9, "mean_absolute_difference_as_percent_of_the_mean_size": 3.2, "mean_absolute_difference_in_changes_between_members_as_percent_of_their_mean_size": 15.3}}}]}